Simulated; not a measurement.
{"step": "Zr(N(CH3)2)4* → Zr(CH3NCH2)(N(CH3)2)3* + H*", "face": "ZrSi₂(021)", "about": "Part of a network of reactions for the thermal atomic layer deposition of ZrSi2 on itself. The slab was cut from the crystal at rev-vdW-DF2's lattice (a = 3.698, b = 14.789, c = 3.674 Å), and is 8.9 Å thick, with its lowest 56% of atoms held and Si outermost. In rev-vdW-DF2 it had the lowest surface energy, by only 2.8%, of 36 endings of 9 low-index faces that aren't polar, each in its smallest cell, at chemical potentials midway between those of the film's equilibria with its two neighbouring solids. In rev-vdW-DF2's tests of this slab with Cl, CO and an adatom, a finer k-mesh than the energies' moved an energy of adsorption by up to 0.02 eV (1.3%), a wider cell (where the site was the same) by 0.03 eV (2.3%), and more held layers by 0.10 eV (7.1%), where the percentages are of those energies' mean size. By rev-vdW-DF2's static energies this ending would take up more Si even at the film's Si-poor limit, so a lone fragment here binds to a face that would probably be partly covered.", "method": "Plane-wave PAW DFT in our DFT code. rev-vdW-DF2 made the structures and vibrations, from starts that learned potentials proposed, and r²SCAN+rVV10, optB88-vdW and RPBE are single points on those structures. optB88-vdW is close kin to rev-vdW-DF2, so their agreement shows little, and RPBE has no dispersion, so it binds large fragments too weakly. A star marks what is adsorbed. Each fragment is alone in its cell on a clean face, where a film that grows is crowded and rough. Energies are electronic, with no zero-point energy unless they say so. The slab is Zr30Si60, with its lowest 50 atoms held, in a cell of 1.53 nm² by 27.5 Å, with a dipole correction. Its k-mesh is 2×2 shifted for structures and 2×2 shifted for energies, which are extrapolated from a Gaussian smearing of 0.2 eV. Each energy had a search for lower electronic states. rev-vdW-DF2's also tested for a magnet, and the other methods have spin only where it found one. Wavenumbers are with the slab held still, so by the reduced mass the stretch of a bond to one of its atoms is too low, by up to about half where that atom is much the lighter. Reactants and products are each at their lowest found, and apart, from runs that aren't among those timed here. For a metal complex that any cycle doses, a whole silane, H2, O2, O3 and N2O, that is only among the forms in which it lands from the gas. Free molecules and solids were relaxed in rev-vdW-DF2 too, in cells and meshes of their own, and each method has one cutoff for them and the slab. Atoms count as bonded within 1.22 times the sum of their covalent radii plus 0.1 Å, and hollows of different stacking aren't told apart.", "search": "The learned potential PET-MAD began 18 scans and 40 guesses with the bonds half made, and refined the lowest, which it also tried at 24 other places. Another learned potential climbed from 32 copies of the lowest tops. DFT tried 3 of the lowest paths, and a lower one may exist. Moves between sites and conformers are taken to be faster than the step. One calculator jumped between all these structures, which is the likely cause of any warning on its trajectory's energy.", "known_errors": ["Against 15 barriers of small molecules on Ru, Rh, Ir and NiAl, derived from measurements (three are those of functionals that match molecular beams, one of them RPBE), the mean absolute error was 0.41 eV (46% of the mean size) in rev-vdW-DF2, 0.50 (55%) in r²SCAN+rVV10, 0.35 (39%) in optB88-vdW and 0.16 (18%) in RPBE. On average rev-vdW-DF2 put the 7 from the gas 0.56 eV (77%) too low, the 5 splittings on the surface 0.29 eV (31%) too low and the 3 recombinations 0.28 eV (22%) too high. In rev-vdW-DF2, 29 differences between them of over 0.2 eV (0.87 on average) were 58% off, and 86% had the right sign. So rev-vdW-DF2 missed our pass mark (0.2 eV and 25%, with differences under 50% off and 85% right in sign). RPBE met it. Trends between faces are barely tested. No measured case had a halogen, a precursor or a large ligand, or was on Mo or a silicide.", "In all 26 whole reactions that were checked against tabulated enthalpies (of metal halides, carbonyls and RuO₄), all four methods put the way from the gaseous precursor to the film too far uphill, by a mean 1.6 to 1.9 eV a molecule (47% to 57% of the mean size). Their spread doesn't show this error, and how it's shared among the steps is unknown.", "A random 162 steps were searched again on PET-MAD alone, about three times as hard and from another seed. In rev-vdW-DF2 its top was over 0.1 eV lower (about 14% of a typical barrier) in 24, and that much higher in 11. Only 10 of the lower ones were converged saddles that lead to the products, and those were at most 0.5 eV lower.", "As a test of the program alone, VASP made r²SCAN+rVV10 single points on the same structures for 1099 steps of smaller fragments without spin. Its barriers differed from our DFT code's by a mean 0.004 eV (0.6% of their mean size), and by at most 0.03."], "outcome": "The top is a saddle that was converged on DFT's forces, with a negative curvature along its mode. DFT relaxations from its two sides gave the structures before and after it. Those could stop at 0.05 eV/Å, so either may be a shelf and no true minimum.", "top_above_the_reactants_eV": {"rev-vdW-DF2": 0.91, "r²SCAN+rVV10": 0.95, "optB88-vdW": 1.05, "RPBE": 1.39, "range": "0.48 eV, 45% of their mean size (0.14 eV without RPBE)"}, "top_above_the_free_molecule_eV": {"rev-vdW-DF2": -1.37, "r²SCAN+rVV10": -1.62, "optB88-vdW": -1.3, "RPBE": 1.69, "range": "3.31 eV, 221% of their mean size (0.32 eV without RPBE)", "signs": "differ, but only by RPBE's"}, "reaction_energy_eV": {"rev-vdW-DF2": -0.8, "r²SCAN+rVV10": -0.92, "optB88-vdW": -0.71, "RPBE": -0.51, "range": "0.41 eV, 56% of their mean size (0.21 eV without RPBE)", "signs": "agree"}, "rates": {"about": "By transition-state theory, at kT/h over the highest in free energy of the top and the two sides, with no tunnelling, diffusion or count of equivalent paths. Where two fragments meet, a constant is per site, and is to be multiplied by both coverages. The adsorbate's atoms vibrate harmonically on a rigid slab, with imaginary modes and those under 50 cm⁻¹ raised to that, which understates the entropy of what is loosely bound.", "°C": [200, 300, 400], "forward": {"rev-vdW-DF2_zero_point_change_to_the_top_eV": -0.17, "rev-vdW-DF2_prefactor_over_the_top_at_300_°C_per_s": "1.2e+12", "log10_rate_constant_per_s": {"rev-vdW-DF2": [4.1, 5.6, 6.6], "r²SCAN+rVV10": [3.7, 5.2, 6.2], "optB88-vdW": [2.6, 4.3, 5.5], "RPBE": [-1.0, 1.3, 3.0], "range": [5.1, 4.3, 3.6], "range_without_RPBE": [1.5, 1.3, 1.1]}}, "backward": {"rev-vdW-DF2_zero_point_change_to_the_top_eV": -0.01, "rev-vdW-DF2_prefactor_over_the_top_at_300_°C_per_s": "4.9e+12", "log10_rate_constant_per_s": {"rev-vdW-DF2": [-5.4, -2.2, 0.0], "r²SCAN+rVV10": [-7.2, -3.7, -1.2], "optB88-vdW": [-6.1, -2.8, -0.5], "RPBE": [-7.5, -3.9, -1.4], "range": [2.1, 1.7, 1.4], "range_without_RPBE": [1.8, 1.5, 1.2]}}, "from_the_gas": {"about": "Of an ideal gas that is trapped at every collision, and then either leaves or takes this step, on 15 sites a nm².", "collisions_per_site_and_s_at_10_Pa": [4900.0, 4500.0, 4100.0], "log10_chance_per_collision": {"rev-vdW-DF2": [0.0, 0.0, -0.7], "r²SCAN+rVV10": [0.0, 0.0, 0.0], "optB88-vdW": [0.0, -0.1, -1.2], "RPBE": [-28.9, -25.8, -23.5], "range": [28.9, 25.8, 23.5], "range_without_RPBE": [0.0, 0.1, 1.2]}}}, "in_rev-vdW-DF2": {"apart": {"Zr(N(CH3)2)4*": "Zr to 3 Si and 1 Zr; N to 1 Si (×2)", "Zr(CH3NCH2)(N(CH3)2)3*": "Zr to 4 Si and 1 Zr; C to 1 Si; N to 1 Si (×2)", "H*": "H to 1 Si and 1 Zr"}, "along_the_path": {"before": {"eV_against_the_top_on_the_structures_mesh": -0.59, "parting_C2–H5_Å": 1.1, "bonded": "Zr to 3 Si and 2 Zr; N to 1 Si (×3)"}, "top": {"eV_against_the_top_on_the_structures_mesh": 0.0, "parting_C2–H5_Å": 1.45, "bonded": "Zr to 2 Si and 2 Zr; C to 1 Zr; H to 1 Zr; N to 1 Si (×3)"}, "after": {"eV_against_the_top_on_the_structures_mesh": -0.77, "parting_C2–H5_Å": 2.79, "bonded": "Zr to 2 Si and 2 Zr; C to 1 Zr; H to 1 Si and 1 Zr; N to 1 Si (×3)"}}, "at_the_top": {"bonds_to_the_slab_Å": {"Zr1–Si(s)": [2.88, 3.3], "Zr1–Zr(s)": [3.41, 3.41], "C2–Zr(s)": [2.63], "H5–Zr(s)": [1.99], "N6–Si(s)": [1.87], "N15–Si(s)": [1.87], "N33–Si(s)": [1.91]}, "own_bonds_Å": {"Zr1–C2": 2.5, "Zr1–H3": 2.19, "Zr1–N6": 2.3, "C2–N6": 1.49, "N6–C7": 1.49, "Zr1–N15": 2.39, "C11–N15": 1.47, "N15–C16": 1.47, "Zr1–N24": 2.12, "C20–N24": 1.46, "N24–C25": 1.46, "Zr1–N33": 2.37, "C29–N33": 1.48, "N33–C34": 1.49}, "bader_charge_e": -1.36, "bader_charges_e": {"Zr1": 1.89, "C2": -0.06, "N6": -1.36, "C7": 0.27, "C11": 0.29, "N15": -1.37, "C16": 0.3, "C20": 0.34, "N24": -1.12, "C25": 0.33, "C29": 0.28, "N33": -1.38, "C34": 0.26}, "work_function_eV": {"clean": 4.93, "with_it": 3.5}, "d_band_centre_of_the_bonded_atoms_when_clean_eV": 1.31, "largest_move_of_a_slab_atom_Å": 0.2, "wavenumbers_cm-1": "1029i 51 58 73 87 102 104 119 132 136 153 157 167 182 195 216 223 248 252 254 257 264 269 272 282 295 298 311 325 333 377 387 417 419 437 476 498 506 521 582 841 853 865 891 925 995 997 1014 1038 1058 1066 1068 1079 1088 1093 1103 1104 1110 1128 1129 1149 1187 1198 1205 1212 1376 1377 1383 1389 1401 1401 1406 1414 1416 1420 1423 1427 1428 1433 1435 1439 1444 1449 1450 1457 1463 1487 1568 2661 2836 2844 2857 2862 2873 2876 2890 2900 2903 2916 2946 2952 2959 2968 2996 2996 2999 3008 3011 3017 3027 3041", "structure_Å": "Zr1 0.00 0.00 1.60; C2 1.79 -1.71 1.29; H3 1.89 -0.97 2.13; H4 2.44 -2.54 1.65; H5 2.94 -1.39 0.46; N6 0.40 -2.22 1.19; C7 0.07 -3.25 2.22; H8 -0.88 -3.73 1.95; H9 -0.03 -2.79 3.21; H10 0.85 -4.02 2.23; C11 0.93 2.88 2.64; H12 1.48 3.82 2.46; H13 -0.09 3.02 2.26; H14 0.89 2.70 3.73; N15 1.59 1.74 1.97; C16 2.87 1.47 2.65; H17 3.43 0.69 2.13; H18 3.50 2.38 2.65; H19 2.68 1.16 3.69; C20 0.82 -0.87 4.61; H21 1.51 -1.54 4.08; H22 0.22 -1.50 5.30; H23 1.44 -0.20 5.25; N24 -0.03 -0.11 3.71; C25 -0.83 0.80 4.51; H26 -1.33 1.56 3.90; H27 -1.61 0.26 5.09; H28 -0.20 1.34 5.25; C29 -2.85 -1.36 2.24; H30 -3.96 -1.40 2.23; H31 -2.49 -1.32 3.28; H32 -2.49 -2.29 1.77; N33 -2.36 -0.18 1.49; C34 -3.07 1.02 2.02; H35 -2.59 1.94 1.66; H36 -4.12 1.03 1.68; H37 -3.07 1.00 3.12; Zr(s) 1.96 -0.66 -1.11; Zr(s) -0.83 1.85 -1.15; Si(s) -2.62 -0.28 -0.39; Si(s) 1.62 1.85 0.10; Si(s) 0.07 -2.75 -0.57"}}, "notes": ["Whatever has over nine atoms other than H is in a wider cell than the rest. Each energy is taken against its own cell's clean slab.", "In RPBE the reactant lies above the free molecule at this structure, so that method's rates here mean little."], "run_times": ["a search for a fragment's poses with the learned potential PET-MAD (127 atoms): 3,107 s on 16 vCPUs (Intel Xeon).", "a search for a step's saddles with the learned potential PET-MAD (127 atoms): 2,379 s on 16 vCPUs (AMD EPYC).", "rev-vdW-DF2 search for a saddle and its ends in our DFT code, with the learned potential PET-MAD choosing the steps (127 atoms): 1,405 s on 16 vCPUs (Intel Xeon).", "rev-vdW-DF2 relaxation of a slab in our DFT code (90 atoms): 52 s on 16 vCPUs (AMD EPYC).", "rev-vdW-DF2 single point on a slab in our DFT code, with a search for lower electronic states, 3 runs (90 to 127 atoms): 38 to 437 s each on 16 vCPUs (AMD EPYC, Intel Xeon).", "r²SCAN+rVV10 single point on a slab in our DFT code, with a search for lower electronic states, 2 runs (90 to 127 atoms): 129 to 323 s each on 16 vCPUs (AMD EPYC, Intel Xeon).", "optB88-vdW single point on a slab in our DFT code, with a search for lower electronic states, 2 runs (90 to 127 atoms): 42 to 78 s each on 16 vCPUs (Intel Xeon).", "RPBE single point on a slab in our DFT code, with a search for lower electronic states, 2 runs (90 to 127 atoms): 39 to 50 s each on 16 vCPUs (AMD EPYC, Intel Xeon).", "searches for saddles and their ends with a learned potential, and not DFT (127 atoms): 34 s on one shared H100.", "rev-vdW-DF2 force constants of an adsorbate by finite differences in our DFT code, 7 runs (127 atoms): 549 to 1,346 s each on 16 vCPUs (AMD EPYC, Intel Xeon)."]}